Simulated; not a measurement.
{"formula": "YbFe2O4", "space_group": "R-3m", "property": "relaxed structure and ground state", "method": {"name": "r²SCAN", "program": "dft", "in_general": "The crystal is relaxed with density functional theory in a plane-wave PAW code, using r²SCAN, a meta-GGA functional, with spin. DFT starts from a learned potential's guess (PET-MAD or PET-OMat) where that lies near the starting structure, and from the starting structure too where the guess goes far. A few collinear magnetic orders are tried wherever a moment survives, and the relaxation keeps the starting symmetry unless such an order lowers it. All this is at 0 K, for perfectly ordered crystals, without zero-point energy, spin–orbit coupling, a Hubbard U or long-range dispersion forces.", "caveats": ["r²SCAN binds trivalent Yb too weakly, by about 0.6 eV for each Yb atom beyond its usual error, and divalent YbCl₂ by 0.4, in our tests against measurement. It also puts Yb's filled 4f levels too high, which narrows the gap of a compound of divalent Yb or closes it.", "In our tests r²SCAN made most magnetic metals' net moments too large, a few by over half. A weak moment can be several times too large, and even a large one may not be real.", "The ground state's runs didn't search the filling of the open d or f shell, so a state of lower energy, perhaps with a gap, may have been missed."]}, "notes": ["r²SCAN binds trivalent Yb too weakly, by about 0.6 eV for each Yb atom beyond its usual error, and divalent YbCl₂ by 0.4, in our tests against measurement. It also puts Yb's filled 4f levels too high, which narrows the gap of a compound of divalent Yb or closes it.", "In our tests r²SCAN made most magnetic metals' net moments too large, a few by over half. A weak moment can be several times too large, and even a large one may not be real."], "values": {"volume_Å3_per_atom": 12.18, "density_g_per_cm3": 6.79, "formation_energy_eV_per_atom": -2.24, "cohesive_energy_eV_per_atom": 5.49, "band_gap_eV": 0.0, "magnetic_order": "ferrimagnetic", "net_spin_moment_μB_per_formula_unit": 0.85, "largest_atomic_spin_moment_μB": 3.58}, "structure": {"cell": {"a": 3.439, "c": 24.972}, "sites": [["Yb", "3a", 0, 0, 0], ["Fe", "6c", 0, 0, 0.2137], ["O", "6c", 0, 0, 0.1286], ["O", "6c", 0, 0, 0.2903]], "relaxed_in": "r²SCAN", "starting_structure": "a measured one from the Crystallography Open Database", "before_relaxation": {"space_group": "R-3m", "cell": {"a": 3.455, "c": 25.054}, "sites": [["Yb", "3a", 0, 0, 0], ["Fe", "6c", 0, 0, 0.215], ["O", "6c", 0, 0, 0.1292], ["O", "6c", 0, 0, 0.2925]]}}, "measured": ["Measured at an unlisted temperature: a = 3.455 Å and c = 25.054 Å (Kato et al., Zeitschrift für Kristallographie, 1975; COD 9008251). The relaxed volume is 1.2% smaller. In the measured cell, the relaxed fractional coordinates put every atom within 0.06 Å of its measured place."], "notes_on_the_results": {"notes": ["Relaxed YbFe₂O₄: space group R-3m, 7 atoms in the primitive cell, 12.18 Å³ per atom, 6.79 g/cm³", "Neighbours: Yb has 6 O at 2.26 Å [YbO₆ octahedron, angles 81 to 99°]. Fe has 5 O (1 at 1.91, 3 at 2.00 and 1 at 2.13 Å) [FeO₅ trigonal bipyramid]. O1 has 4 Fe (3 at 2.00 and 1 at 2.13 Å). O2 has 1 Fe at 1.91 Å and 3 Yb at 2.26 Å. The shortest Fe–Fe distance is 3.08 Å, Yb–Yb 3.44 Å and Yb–Fe 3.59 Å.", "Formation energy: −2.240 eV per atom, from fcc Yb (space group Fm-3m), ferromagnetic bcc Fe (space group Im-3m) and O₂ molecules.", "Magnetism: undecided, since the runs disagree on how the lowest states rank. One has opposed spins and no net moment, and the results here are for another, which is ferrimagnetic, with a net moment of 0.85 μB per formula unit (μ₀M = 0.116 T). Fe spins are opposed in 1/3 of the Fe–Fe pairs at 3.08 Å and in 2/3 at 3.44 Å. The moments within atomic spheres, whose radii are about 0.4 of each atom's shortest bond and so grow with it, are Yb 0.73; Fe 3.58 and −3.53; O1 ±0.16; O2 0.15 and −0.11 μB.", "This is the lowest state found from 17 collinear starts. On the structure relaxed from parallel spins, rougher runs with fewer k-points give the states these energies in meV per Yb or Fe atom, by the share of pairs that are opposed: 1/3 of Fe–Fe at 3.10 Å, 2/3 of Yb–Yb at 3.46 Å and 1/3 of Fe–Yb at 3.58 Å, −25; 1/3 of Fe–Fe at 3.10 Å, 2/3 of Yb–Yb at 3.46 Å and 2/3 of Fe–Yb at 3.58 Å, −23; 2/3 of Fe–Fe at 3.10 Å, 2/3 of Yb–Yb at 3.46 Å and half of Fe–Yb at 3.58 Å, −20; parallel, 0; all of Fe–Fe at 3.10 Å, none of Yb–Yb at 3.46 Å and half of Fe–Yb at 3.58 Å, +7.8. The order that ends lowest has 1/3 of Fe–Fe at 3.10 Å, none of Yb–Yb at 3.46 Å and half of Fe–Yb at 3.58 Å opposed. With each relaxed and with the full k-points, this state lies 35 meV per Yb or Fe atom below parallel spins. The list leaves out further states, from −18.3 up.", "This order strains the crystal by up to 0.8% and shifts atoms by up to 0.07 Å, which is averaged out in the structure above. Before that averaging, half of Fe has 5 O at 1.91 to 2.13 Å and half has 5 O at 1.91 to 2.12 Å.", "Band gap (r²SCAN): none, so it is a metal. The density of states at the Fermi level, averaged over about 0.1 eV, is 1.09 per eV per atom. Its spin polarisation is 53%, in favour of the minority spin. It isn't a half-metal: the minority spin has a gap of 0.59 eV, but the Fermi level lies 0.11 eV above it.", "Spin–orbit coupling: nothing is counted, since the run with it ended with other moments than the run without, which may or may not be the coupling's doing. In r²SCAN their gaps are none with it and none without it, on their own k-mesh.", "Spin moments in μB with the coupling (and without it, on the same k-mesh), given without their signs, and started from the ground state's own along c: Yb 0.65 (0.73), Fe 3.55 (3.56), O 0.14 (0.14), net 0.06 (0.85) per formula unit. Orbital moments aren't counted."]}, "run_times": {"this_calculation": ["r²SCAN single point, 15 runs: from 5 s (7 atoms, 338 k-points, light settings) to 7.0 min (14 atoms, 169 k-points, spin-polarised, light settings) on 4 vCPUs, summing to 23 min.", "r²SCAN single point, 7 runs (14 atoms, 196 k-points, spin-polarised, light settings): 38 s to 9.9 min each on 16 vCPUs, summing to 18 min.", "r²SCAN single point, 3 runs (14 atoms, 588 k-points, spin-polarised): 4.4 to 20 min each on 32 vCPUs, summing to 36 min.", "r²SCAN relaxation, 4 runs (spin-polarised): from 42 s (7 atoms, 578 k-points, 7 steps) to 22 min (14 atoms, 240 k-points, 8 steps) on 16 vCPUs (AMD EPYC), summing to 59 min.", "r²SCAN relaxation (14 atoms, 588 k-points, spin-polarised, 9 steps): 15 min on 32 vCPUs (AMD EPYC).", "r²SCAN relaxation, with its SCF unconverged, 4 runs (14 atoms, spin-polarised): from 92 s (240 k-points) to 2.5 min (588 k-points) on 16 vCPUs (AMD EPYC), summing to 7.4 min.", "r²SCAN single point with band energies, 2 runs (14 atoms, 588 k-points, spin-polarised): 4.6 min (bands at 35 k-points) and 6.6 min (bands at 341 k-points) on 32 vCPUs (AMD EPYC).", "r²SCAN single point with density of states (14 atoms, 135 k-points, 1,080-point k-mesh for the density of states, spin-polarised): 3.8 min on 16 vCPUs (Intel Xeon).", "r²SCAN+SOC single point with density of states (14 atoms, 135 k-points, 1,080-point k-mesh for the density of states): 18 min on 16 vCPUs (AMD EPYC).", "Together these used 63 vCPU-hours."]}}